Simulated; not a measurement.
{"formula": "EuAg2SiS4", "space_group": "I222", "property": "effective masses", "method": {"name": "r²SCAN without spin–orbit coupling or phonons, as the bare bands' conductivity masses, averaged over each edge's carriers at 300 K", "program": "The DFT code and BoltzTraP2 26.3.1", "known_error": "We have no test on magnets or on bands as narrow as its holes', whose masses depend strongly on the functional, and whose real carriers often hop as small polarons."}, "notes": ["A carrier's mass is the harmonic mean over directions.", "The distance to the next band is the least at one k-point, among the states within 0.1 eV of the edge.", "A density-of-states mass is that of one band with both spins which would hold as many carriers.", "Spin–orbit coupling on its heavy atoms can change the masses markedly.", "The moments are held in their order, which a real crystal may have lost at 300 K. Another order, even of nearly the same energy, can halve or double a heavy mass.", "Values are capped at 50 mₑ. A heavier mass is only rough, and the interpolation's noise can make it far too light.", "r²SCAN puts europium's filled 4f states too high, so the holes here may be theirs where a real crystal's aren't.", "Coordinates of k are in the reciprocal axes of the conventional cell.", "The remaining notes are on the crystal's structure and ground state.", "r²SCAN can make the volume of a compound of divalent Eu 5% too small.", "r²SCAN puts europium's filled 4f states too high, so the real gap may be much wider than r²SCAN's.", "r²SCAN can choose the wrong magnetic order, or give one to a crystal that really has none."], "caution": "Some of these results are doubtful; see the notes after them.", "values": {"electron_mass_mₑ": 0.32, "electron_masses_by_direction_mₑ": {"along a": 0.22, "along b": 0.34, "along c": 0.5}, "electron_density_of_states_mass_mₑ": 0.22, "effective_density_of_conduction_states_at_300_K_per_cm3": 2.6e+18, "conduction_bottom_at": "Γ", "distance_to_the_next_conduction_band_of_its_spin_eV": 0.96, "distance_to_the_conduction_bottom_of_the_other_spin_eV": 0.05, "hole_mass_mₑ": "over 50", "hole_masses_by_direction_mₑ": {"along a": "over 50", "along b": "over 50", "along c": "over 50"}, "hole_density_of_states_mass_mₑ": 41, "effective_density_of_valence_states_at_300_K_per_cm3": 6.6e+21, "valence_top_at": "zone-boundary point k = (0, 0, 1)", "distance_to_the_next_valence_band_of_its_spin_eV": 0.0, "distance_to_the_valence_top_of_the_other_spin_eV": 0.34}, "structure": {"cell": {"a": 6.78, "b": 6.811, "c": 7.491}, "sites": [["Ag", "4i", 0, 0, 0.2958], ["Eu", "2b", 0.5, 0, 0], ["Si", "2d", 0, 0.5, 0], ["S", "8k", 0.1823, 0.3159, 0.1604]], "relaxed_in": "r²SCAN", "starting_structure": "a calculated one from the Open Quantum Materials Database"}, "ground_state": {"method": "r²SCAN", "program": "dft", "energy_above_hull_meV_per_atom": 0, "magnetic_order": "ferromagnetic", "kind_of_order_is_decided_in_this_method": false}, "notes_on_the_results": {"notes": ["Holes, whose edge lies at the zone-boundary point k = (0, 0, 1): 160 mₑ along a, 180 along b and 190 along c, with a harmonic mean of 170. Their density-of-states mass, that of one band with both spins which would hold as many carriers as all their valleys do, is 40.9 mₑ. Two bands of one spin meet at the edge, to within 5 meV. The other spin's edge lies about 0.34 eV lower.", "The gap of these bands, 0.69 eV, is well under HSE06's, 1.59, so a light band's mass is probably too light.", "A check of the slopes at some points suggests that the interpolation makes the holes about 11% too heavy.", "The remaining notes are on the crystal's structure and ground state.", "The magnetic order is undecided, since the lowest states are too close to rank with confidence."]}, "run_times": {"this_property": ["r²SCAN single point with band energies, 6 runs (8 atoms, 256 k-points, spin-polarised): from 11 s (bands at 98 k-points) to 30 s (bands at 320 k-points) on 16 vCPUs, summing to 2.2 min.", "r²SCAN single point with band energies (8 atoms, 256 k-points, bands at 1 k-point, spin-polarised): 70 s on 4 vCPUs (Intel Xeon).", "BoltzTraP2, band interpolation and Boltzmann transport (8 atoms, 11 bands, 303 irreducible k-points): 22 s on 4 vCPUs (AMD EPYC).", "Together these used 41 vCPU-minutes."]}}